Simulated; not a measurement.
{"property": "core-level binding energies and their shifts (XPS)", "surface": "hydroxylated monoclinic ZrO₂(-111), with 4.5 bridging OH per nm²", "species": "ZnEt2 (diethylzinc), adsorbed whole. Its Zn is bonded to 2 O of the surface; 1 of its C is bonded to 1 Zr of the surface; 1 of its H is bonded to 1 Zr of the surface. Within the slab 1 Zr–O bond opened.", "structure_from": "r²SCAN+rVV10 in our DFT code relaxed it, after a search with a learned potential. It's the lowest structure found in which the adsorbate stays whole, and its reactions, which may lead lower, weren't searched for. In that functional it lies at -1.54 eV from the clean slab and the free adsorbate.", "series": ["Core levels after adsorption of ZnEt2 on hydroxylated crystalline oxides, changing the oxide", "Core levels after adsorption of ZnEt2 on monoclinic ZrO₂(-111), changing how the surface is ended"], "slab": "The slab was cut from the bulk crystal, with 3 trilayers, of which the lowest is held. Water was split on it, at places that were sought with the learned potential PET-MAD and ranked in r²SCAN+rVV10. Its back has the same ending, which is held too. Here its cell has 22 H, 78 O, 36 Zr, Zn and 4 C in all, on 1.33 nm², which makes 0.75 of the added species per nm². Every OH bridges two Zr, whereas half of those on the like face of HfO₂ are terminal, so the two differ in their sites as well as their cation.", "definition": "A binding energy is the energy that takes one electron out of that atom's core shell, with the other electrons relaxed and the nuclei held, as in the main line of an X-ray photoelectron spectrum (XPS). It counts from the clean face's vacuum level, with the substrate's own lines held where they are on the clean face, as spectra are aligned in practice. A measured spectrum counts from the sample's Fermi level, and so lies several eV lower, so it's the distances between the lines here, the substrate's included, that compare with one. A shift is this line less the other, so that a positive one is a higher binding energy. Its initial-state part is the change in the depth of the shell's Kohn–Sham level without a hole, and its final-state part is the rest, which is negative where the hole is better screened. Satellites, multiplets and vibrations are left out.", "method": "Plane-wave PAW DFT in VASP 6.6.1, in r²SCAN, HSE06 and PBEsol, all on that one structure, with a cutoff of 450 eV, real-space projectors, Gaussian smearing of 0.05 eV, the Γ point, and the Coulomb kernel cut off across the vacuum. The PAW files are H, O, Zr_sv, Zn and C. Each energy is the difference of two self-consistent total energies, with and without the hole (ΔSCF). The hole is spherical and has no spin, and the rest of the core is frozen. The runs have no spin. The electron leaves the slab. Our own classical correction turns the thin slab, with a hole in every cell, into a thick solid with one hole. It treats the hole as a charge in a layered dielectric (after Komsa and Pasquarello, Phys. Rev. Lett. 110, 095505, 2013), whose permittivity is the slab's own answer to a field in r²SCAN. With a hole the bands' fillings are held, with few or no empty bands, so VASP's warnings of too few bands and of their order are expected. The energy is minimised until a step gains under 3 meV, or for at most 16 steps (twice, if those still gain over 30), in PBEsol from the ground state's orbitals, and then in each other functional from the last one's. That aims at the state which grows out of the ground state, though where the hole pulls an empty level down, electrons can drift into it. Charges are Bader's, from critic2, and count the hole's own. They're only a rough guide to a shift, since a hole makes its atom's basin swell, and the border between two atoms of one element moves easily. So a species' gain of Bader electrons overstates what the hole draws from the slab, most of all where its atom is bonded to the surface. A bond here is a distance within about 0.4 Å of the sum of two covalent radii.", "scale": "The calculation gives only differences, so each functional is made to match one measured line of each element, which no shift depends on: Zn 2p3/2 at 1021.8 eV from the Fermi level in zinc (as given by the X-Ray Data Booklet), with HSE06 made to match r²SCAN on ZnMe2 gas instead; C 1s at 290.84 eV in CH4 gas (as given by Wang and Chong, 2025); Zr 3d5/2 at 178.8 eV from the Fermi level in zirconium (as given by the X-Ray Data Booklet), with HSE06 made to match r²SCAN on ZrCl4 gas instead; O 1s at 539.9 eV in H2O gas (as given by Ozaki et al., 2016). ", "known_errors": "Our lab check was on OH, water and small molecules on oxides, half of them on TiO₂. r²SCAN missed 14 measured shifts between two lines of one element in one sample by 0.30 eV on average, or 11% of their mean size (HSE06 by 0.31 eV and PBEsol by 0.29 eV), and by 1.1 at most, and had the right sign in 14 of the 14 of 0.2 eV or more. It missed 4 distances between lines of unlike elements by 0.34 eV on average, or 0.16% (HSE06 by 0.26 eV and PBEsol by 0.53 eV), and by 0.5 at most. That met our own marks. It had no case like this one, with such a species on this sort of substrate, so these values' errors may be larger. A transition metal's own line in a compound is less sure: r²SCAN missed 6 measured shifts of Ti, Cr, Fe and Co between gases by 0.45 eV on average, or 18% (HSE06 by 0.30 eV). The scale of Zn and Zr is set in a metallic crystal, and carries over to other materials less well. On such scales r²SCAN's binding energies of gases were off from measurements by -0.1 to +0.1 eV for Sn, -1.2 to -0.3 eV for Ti, -1.1 to -0.3 eV for Cr, +0.3 to +0.4 eV for Fe and +0.2 to +0.9 eV for Co (at most 0.3%), and no other element was tested. A distance between such a line and another element's has that error too, and shifts between like compounds should be surer. On the molecules by which we chose the PAW files, r²SCAN's shifts differed on average from those of all-electron PySCF, whose whole core relaxes, by 0.14 eV for Zn (6%; 3 molecules; 0.29 eV in the final-state part alone), 0.05 eV for C (1%; 10 molecules; 0.03 eV in the final-state part alone), 0.05 eV for Zr (2%; 4 molecules; 0.05 eV in the final-state part alone) and 0.03 eV for O (2%; 8 molecules; 0.05 eV in the final-state part alone). In tests on a few insulators and semiconductors, a line moved by 0.03 eV on average and 0.16 at most with the holes twice as far apart, at the same coverage (21 holes, in PBEsol); by 0.03 eV on average and 0.10 at most with a thicker slab (9 holes, in PBEsol); by 0.01 eV on average and 0.08 at most with a finer k-mesh (15 holes, in PBEsol); by 0.03 eV on average and 0.13 at most with a cutoff of 600 eV and exact projectors (9 holes, in r²SCAN). Between our thin slabs of one compound, the distance of the substrate's own lines from each other varies by up to about 0.4 eV (0.7 in SrTiO₃). No shift of a surface species from a free molecule was checked against measurements, and such a one also has the error of the face's vacuum level. The lines are for this coverage, and include the field of the species in the other cells. In three PBEsol tests outside metals, a quarter of the coverage moved a line by 0.14 to 0.37 eV, or 14 to 27% of the species' change to the vacuum level. A line also depends on its structure: bonds 0.02 Å shorter moved one molecule's Hf 4f by 0.22 eV.", "substrate": {"about": "Its own lines are of a hole on one atom near the clean slab's middle, which is only 5 Å under its outermost atoms, moved by their initial-state shifts to the mean of that element's atoms there.", "binding_energy_eV": {"Zr 3d5/2": {"r²SCAN": 186.1, "HSE06": 186.12, "PBEsol": 185.78}, "O 1s": {"r²SCAN": 534.66, "HSE06": 534.63, "PBEsol": 534.83}}, "standard_deviation_of_those_atoms'_levels_in_r²SCAN_eV": {"Zr": 0.05, "O": 0.22}, "electronic_permittivity_in_the_slab's_middle_in_r²SCAN": 4.9, "change_of_the_vacuum_level_from_the_clean_face's_in_r²SCAN_eV": 0.1}, "lines": [{"line": "Zn 2p3/2", "atom": "Zn1", "which_is": "Zn in ZnEt2, bonded to 2 C, and to 2 O of the surface", "atoms_like_it_with_itself": 1, "bond_lengths_ang": {"C": [1.99, 2.06], "surface O": [2.07, 2.14]}, "height_over_the_clean_face's_outermost_heavy_atom_ang": 0.9, "binding_energy_eV": {"r²SCAN": 1025.61, "HSE06": 1025.63, "PBEsol": 1025.57}, "shifts": [{"from": "free ZnEt2's Zn bonded to 2 C", "eV": {"r²SCAN": -2.81, "HSE06": -2.78, "PBEsol": -2.79}, "initial-state_part_in_r²SCAN_eV": -1.45, "final-state_part_in_r²SCAN_eV": -1.36}], "in_r²SCAN": {"bader_charge_without_and_with_the_hole_e": [0.97, 1.52], "species'_gain_of_bader_electrons_with_the_hole": 0.22, "correction_for_the_hole's_images_already_included_eV": 2.56}}, {"line": "C 1s", "atom": "C2", "which_is": "C in ZnEt2, bonded to 2 H, C and Zn, and to Zr of the surface", "atoms_like_it_with_itself": 1, "bond_lengths_ang": {"H": [1.1, 1.1], "C": [1.53], "Zn": [2.06], "surface Zr": [2.7]}, "height_over_the_clean_face's_outermost_heavy_atom_ang": 1.4, "binding_energy_eV": {"r²SCAN": 288.23, "HSE06": 288.28, "PBEsol": 288.38}, "shifts": [{"from": "free ZnEt2's C bonded to 2 H, C and Zn", "eV": {"r²SCAN": -1.23, "HSE06": -1.18, "PBEsol": -1.23}, "initial-state_part_in_r²SCAN_eV": 0.2, "final-state_part_in_r²SCAN_eV": -1.43}], "in_r²SCAN": {"bader_charge_without_and_with_the_hole_e": [-0.35, -1.17], "species'_gain_of_bader_electrons_with_the_hole": 0.21, "correction_for_the_hole's_images_already_included_eV": 2.62}}, {"line": "C 1s", "atom": "C3", "which_is": "C in ZnEt2, bonded to 2 H, C and Zn", "atoms_like_it_with_itself": 1, "bond_lengths_ang": {"H": [1.1, 1.1], "C": [1.53], "Zn": [1.99]}, "height_over_the_clean_face's_outermost_heavy_atom_ang": 1.5, "binding_energy_eV": {"r²SCAN": 287.96, "HSE06": 287.97, "PBEsol": 288.11}, "shifts": [{"from": "free ZnEt2's C bonded to 2 H, C and Zn", "eV": {"r²SCAN": -1.49, "HSE06": -1.5, "PBEsol": -1.51}, "initial-state_part_in_r²SCAN_eV": -0.2, "final-state_part_in_r²SCAN_eV": -1.29}], "in_r²SCAN": {"bader_charge_without_and_with_the_hole_e": [-0.27, -1.13], "species'_gain_of_bader_electrons_with_the_hole": 0.17, "correction_for_the_hole's_images_already_included_eV": 2.66}}, {"line": "C 1s", "atom": "C4", "which_is": "C in ZnEt2, bonded to 3 H and C", "atoms_like_it_with_itself": 2, "bond_lengths_ang": {"H": [1.09, 1.09, 1.1], "C": [1.53]}, "height_over_the_clean_face's_outermost_heavy_atom_ang": 2.2, "binding_energy_eV": {"r²SCAN": 288.96, "HSE06": 288.96, "PBEsol": 288.98}, "shifts": [{"from": "free ZnEt2's C bonded to 3 H and C", "eV": {"r²SCAN": -1.41, "HSE06": -1.41, "PBEsol": -1.43}, "initial-state_part_in_r²SCAN_eV": -0.27, "final-state_part_in_r²SCAN_eV": -1.14}], "in_r²SCAN": {"bader_charge_without_and_with_the_hole_e": [0.09, -1.06], "species'_gain_of_bader_electrons_with_the_hole": 0.11, "range_of_the_like_atoms'_initial-state_shifts_from_this_one_eV": [0.0, 0.22], "correction_for_the_hole's_images_already_included_eV": 2.79}}, {"line": "Zr 3d5/2", "atom": "Zr5", "which_is": "surface Zr bonded to 6 O and H, and to C of the species", "atoms_like_it_with_itself": 1, "bond_lengths_ang": {"O": [2.05, 2.14, 2.17, 2.19, 2.21, 2.23], "H": [2.33], "species C": [2.7]}, "height_over_the_clean_face's_outermost_heavy_atom_ang": -1.3, "binding_energy_eV": {"r²SCAN": 186.28, "HSE06": 186.34, "PBEsol": 185.93}, "shifts": [{"from": "the substrate's own line", "eV": {"r²SCAN": 0.17, "HSE06": 0.21, "PBEsol": 0.15}, "initial-state_part_in_r²SCAN_eV": 0.24, "final-state_part_in_r²SCAN_eV": -0.07}], "in_r²SCAN": {"bader_charge_without_and_with_the_hole_e": [2.63, 2.61], "correction_for_the_hole's_images_already_included_eV": 2.35}}, {"line": "O 1s", "atom": "O6", "which_is": "surface O bonded to 3 Zr, and to Zn of the species", "atoms_like_it_with_itself": 1, "bond_lengths_ang": {"Zr": [2.13, 2.19, 2.24], "species Zn": [2.07]}, "height_over_the_clean_face's_outermost_heavy_atom_ang": -1.2, "binding_energy_eV": {"r²SCAN": 534.37, "HSE06": 534.37, "PBEsol": 534.56}, "shifts": [{"from": "the substrate's own line", "eV": {"r²SCAN": -0.29, "HSE06": -0.27, "PBEsol": -0.27}, "initial-state_part_in_r²SCAN_eV": -0.24, "final-state_part_in_r²SCAN_eV": -0.05}], "in_r²SCAN": {"bader_charge_without_and_with_the_hole_e": [-1.33, -0.84], "correction_for_the_hole's_images_already_included_eV": 2.35}}, {"line": "O 1s", "atom": "O7", "which_is": "surface O bonded to H and Zr, and to Zn of the species", "atoms_like_it_with_itself": 1, "bond_lengths_ang": {"H": [0.96], "Zr": [2.1], "species Zn": [2.14]}, "height_over_the_clean_face's_outermost_heavy_atom_ang": 0.4, "binding_energy_eV": {"r²SCAN": 535.93, "HSE06": 535.87, "PBEsol": 535.96}, "shifts": [{"from": "the substrate's own line", "eV": {"r²SCAN": 1.27, "HSE06": 1.24, "PBEsol": 1.13}, "initial-state_part_in_r²SCAN_eV": 0.24, "final-state_part_in_r²SCAN_eV": 1.03}], "in_r²SCAN": {"bader_charge_without_and_with_the_hole_e": [-1.28, -0.82], "correction_for_the_hole's_images_already_included_eV": 2.46}}], "agreement_of_the_functionals": {"shifts_whose_sign_they_agree_on": 7, "shifts_whose_sign_they_disagree_on": 0, "their_mean_span": "0.05 eV, or 4% of the shifts' mean size"}, "clean_face's_top_atoms'_binding_energies_in_r²SCAN_eV": ["O bonded to H and 2 Zr, 0.0 Å deep: 535.68", "O bonded to H and 2 Zr, 0.3 Å deep: 536.22", "Zr bonded to 7 O, 1.2 Å deep: 186.55", "O bonded to 3 Zr, 1.2 Å deep: 534.07", "Zr bonded to 6 O, 1.7 Å deep: 185.88", "O bonded to 4 Zr, 2.6 Å deep: 534.58", "Zr bonded to 7 O, 2.0 Å deep: 186.24", "O bonded to 3 Zr, 1.8 Å deep: 534.34", "O bonded to 3 Zr, 2.8 Å deep: 534.17"], "structure": {"about": "In Å, with z along the outward normal. The atoms with lines are numbered, and the rest of the species and the slab's nearest atoms follow.", "cell_ang": [[11.97, 0.0, 0.0], [-4.981, 11.115, 0.0], [0.0, 0.0, 24.0]], "atoms": ["Zn1 0.00 0.00 0.00", "C2 0.43 1.94 0.53", "C3 0.49 -1.81 0.67", "C4 -0.66 -2.56 1.35", "Zr5 0.87 1.94 -2.13", "O6 -0.04 -0.05 -2.07", "O7 -2.08 0.10 -0.48", "H -0.34 -3.52 1.77", "H -1.09 -1.98 2.16", "H -1.46 -2.77 0.64", "H 0.99 -2.49 -0.03", "H 1.29 -1.62 1.41", "C -0.80 2.60 1.15", "H -1.31 1.91 1.83", "H -0.56 3.50 1.73", "H -1.53 2.89 0.39", "H 1.03 2.73 0.06", "H 1.12 1.62 1.33", "H -2.79 0.35 0.11", "O 1.91 1.17 -3.72", "Zr -2.19 0.35 -2.57", "Zr 0.37 -2.10 -2.47", "O 2.30 3.53 -2.08", "O -0.24 3.78 -1.79", "O -0.94 1.96 -3.39", "O 2.58 0.86 -1.20", "H -3.26 -2.06 -0.71", "H 3.03 1.30 -0.47", "O 1.60 -3.88 -2.08", "O -1.76 -1.62 -3.21", "O -0.90 -3.62 -1.81", "H -2.67 5.22 -0.55", "H -2.30 -5.18 -0.46", "O -4.17 -0.24 -2.30", "O -3.18 4.64 -1.12", "O 2.35 -1.49 -2.67", "O -3.80 -2.73 -1.15", "O -3.29 2.18 -2.44", "H 3.92 -1.50 -0.49", "O -0.13 0.06 -5.45", "Zr -2.06 3.80 -2.84", "Zr 1.03 5.30 -2.51"]}, "run_times": ["the ground state of a slab in VASP, in PBEsol and then r²SCAN and then HSE06, with its answer to a field (141 atoms): 4,842 s on 16 vCPUs (AMD EPYC).", "a core hole of a slab in VASP, in PBEsol and then r²SCAN and then HSE06, 7 runs (141 atoms): 1,789 to 2,920 s each on 16 vCPUs (AMD EPYC, Intel Xeon)."]}